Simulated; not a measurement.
{"property": "formation energy and charge levels of a defect in a 2D semiconductor or insulator", "host": "monolayer MoS₂ (2H) under 2% biaxial compression", "formula": "MoS2", "defect": "Y on a site of Mo", "symbol": "Y_Mo", "series": ["Atoms on a site of Mo, in monolayer MoS₂ under 2% biaxial compression, with what is put in changing", "Y_Mo in monolayer MoS₂, with the biaxial strain changing"], "method": "Plane-wave PAW DFT in our DFT code, on a free-standing monolayer that repeats only in its plane, with no symmetry and no vibrations. r²SCAN+rVV10 made 61 rough relaxations in a cell of 48 sites at one k-point, from different sites, remade bonds, random moves and net spins, and from the lowest neutral shapes among 120 relaxations in a learned potential. The search had no starts from the learned potential PET-MAD. In 3,051 other cases its starts gave a neutral form over 0.1 eV (4% of a typical gap) below the other first starts' in 1.0%, and such a form of another defect in 2.4%. That test covered only neutral states. r²SCAN+rVV10 relaxed the lowest few at each charge in the main cell of 108 sites at Γ, and HSE06, which has no dispersion here, relaxed the lowest few of those, and each charge's shape at the next. r²SCAN+rVV10 also tried HSE06's lowest. rev-vdW-DF2 relaxed only r²SCAN+rVV10's lowest, or failing that HSE06's. Each of these three functionals has its own lattice, which is strained and held. Forces were brought under 0.025 eV/Å. The charges from −2 to +2 were tried. The screened hybrid is a single point on HSE06's structure. It is r²SCAN with a share of exact exchange that follows the sheet's calculated screening, from 6% at short range to 100% at long range. Spin–orbit coupling is only in the values that name it, which are single points with any moment along the normal. Each listed charge's lowest state in the main cell was tested by our DFT code's search for lower electronic states. A charged cell is corrected to a lone defect by our own form of the dielectric-slab correction (after Komsa and others, Phys. Rev. X 4, 031044), with r²SCAN+rVV10's static polarisabilities and the far atoms' potentials.", "lab_check_and_known_error": "This kind missed its lab check for levels, sites and ionisation energies, and passed it for the type of doping. The levels were measured by tunnelling in Mo and W dichalcogenides on substrates, while these sheets are free, and are themselves uncertain by 0.1 to 0.35 eV. With spin–orbit shifts added, HSE06's one-electron levels missed 21 measured depths by 0.30 eV on average (14% of the gap, against a mark of 10%), mostly by being shallower, and ordered 87% of clearly different pairs rightly. Its charge transition levels missed 12 by 0.29 eV (15%), the screened hybrid's by 0.27 (14%), and both ordered only 55% rightly. HSE06 had the measured type of doping in 24 of 26 cases, and the site, shape or spin in 10 of 14, some of them measured on thicker crystals, and two hosts' ionisation energies missed by 3% on average. Before doubtful measurements were set aside those were 25 of 29, 10 of 15 and, for three hosts, 6%. No formation energy was checked against a measurement. In r²SCAN+rVV10, and mostly in Mo and W dichalcogenides, a cell about twice as large moved formation energies and levels by 0.02 eV on average (under 1% of the mean energy or gap), though a shallow carrier's can move by 0.2. In that functional VASP repeated 49 formation energies to 0.02 eV on average (0.7% of their mean size), and 99 levels to under 0.01 eV (0.3% of the gap). In 59 cases from across this kind, a search with three times the starts found an HSE06 state that was over 0.1 eV lower (4% of a typical gap) at 10 of 195 charges, by up to 0.85 eV, though at none in a Mo or W dichalcogenide.", "definitions": "A defect counts as named while its guests stay near their sites and no other atom leaves its own by most of a bond. Other defects of the same atoms, such as swaps, weren't searched in full. Charge transition levels are thermodynamic, between the lowest shapes and spins found at each charge, and include the weakly screened energy of charging a sheet in vacuum. Of the band gaps, only the screened hybrid's and G₀W₀'s have that energy too, so a level just beyond another method's edge (a negative depth) can be inside a free sheet's gap. The screened hybrid's depths can be a few tenths of an eV too large, as its gap is mostly wider than G₀W₀'s and lacks spin–orbit coupling. A substrate or a dielectric would narrow the gap, and make donors and acceptors shallower. A carrier spreads over the cell if its mean weight on the outer half of the atoms is over 60% of that on all. A charge that is only such a carrier isn't counted, and a method that doesn't hold a charge has no value for its levels. A defect that is positive at mid-gap acts as a donor, and one that is negative as an acceptor, while a neutral one may still be a deep trap. There two charges are given where a level lies within 0.1 eV, and a neutral defect's spread carrier counts as given up. The screening length is 2π times the in-plane polarisability. One-electron levels are Kohn–Sham eigenvalues above that method's valence band, aligned by the far atoms with no charge correction. They're among the ten bands on either side of the last filled one, less those that spread over the cell. Without spin or spin–orbit coupling each holds two electrons. HSE06's solid reservoirs have r²SCAN+rVV10's cells, which are scaled to its own minimum unless they hold layers, chains or molecules. In a limit that is rich in one of the host's elements, the monolayer sets the other's, and no further compound is considered. A method in which the monolayer is unstable against its elements has no such limits. Heights count from the bent sheet, and nearest atoms are in Å from the defect's middle, with z along the normal. Moments are Hirshfeld's. A small v is a vacancy.", "notes": ["Y_Mo(+1) has another spin within 0.05 eV in HSE06, so its spin is undecided.", "Y_Mo(+1) has opposed moments in HSE06, which favours them, so it may be a broken-symmetry stand-in for the true spin state. Its largest moment is 0.3 μB there, and 0.3 in r²SCAN+rVV10.", "Y_Mo(0) has another spin within 0.05 eV in HSE06, so its spin is undecided.", "Y_Mo(0) has opposed moments in HSE06, which favours them, so it may be a broken-symmetry stand-in for the true spin state. Its largest moment is 0.3 μB there, and 0.3 in r²SCAN+rVV10.", "Y_Mo(-1) has another spin within 0.05 eV in HSE06, so its spin is undecided.", "Y_Mo(-1) has opposed moments in HSE06, which favours them, so it may be a broken-symmetry stand-in for the true spin state. Its largest moment is 0.4 μB there, and 0.3 in r²SCAN+rVV10.", "In r²SCAN+rVV10 the level to the charge +2 lies well inside the valence band, and isn't listed.", "The charge -3 wasn't tried, and may be stable too."], "host_values": {"lattice_constants_Å": {"HSE06": [3.087], "r²SCAN+rVV10": [3.109], "rev-vdW-DF2": [3.107]}, "bonds_in_HSE06_Å": {"Mo–S": [2.37]}, "band_gap_eV": {"HSE06": 2.5, "screened hybrid": 3.01, "r²SCAN+rVV10": 2.03, "rev-vdW-DF2": 1.81, "r²SCAN+rVV10 with spin–orbit coupling": 1.92}, "valence_band_from_the_vacuum_eV": {"HSE06": -6.28, "screened hybrid": -6.58, "r²SCAN+rVV10": -6.1, "rev-vdW-DF2": -6.07, "r²SCAN+rVV10 with spin–orbit coupling": -6.03}, "static_screening_length_in_r²SCAN+rVV10_Å": 41.1, "formation_energy_eV_per_formula_unit": {"HSE06": -2.88, "r²SCAN+rVV10": -2.73, "rev-vdW-DF2": -2.64}}, "formation_energy_when_neutral_eV": {"from hcp Y and bcc Mo": {"HSE06": 2.35, "r²SCAN+rVV10": 1.84, "rev-vdW-DF2": 2.01}, "on the two limits": "They are lower bounds, since a guest's own compounds with the host's elements may form first, which can raise them by several eV.", "Mo-rich, with Y from hcp Y": {"HSE06": 2.35, "r²SCAN+rVV10": 1.84, "rev-vdW-DF2": 2.01}, "S-rich, with Y from hcp Y": {"HSE06": -0.53, "r²SCAN+rVV10": -0.89, "rev-vdW-DF2": -0.62}}, "charge_with_the_Fermi_level_at_mid_gap": {"HSE06": "-1", "screened hybrid": "-1", "r²SCAN+rVV10": "-1", "rev-vdW-DF2": "-1"}, "charges_stable_within_the_gap": {"HSE06": [0, -1, -2], "screened hybrid": [1, 0, -1, -2]}, "charge_transition_levels": [{"transition": "(+1/0)", "from_the_vacuum_eV": {"HSE06": -6.37, "screened hybrid": -6.36, "r²SCAN+rVV10": -6.29, "rev-vdW-DF2": -6.25, "r²SCAN+rVV10 with spin–orbit coupling": -6.27}, "above_the_valence_band_eV": {"HSE06": -0.08, "screened hybrid": 0.22, "r²SCAN+rVV10": -0.19, "rev-vdW-DF2": -0.19, "r²SCAN+rVV10 with spin–orbit coupling": -0.24}, "below_the_conduction_band_eV": {"HSE06": 2.58, "screened hybrid": 2.8, "r²SCAN+rVV10": 2.21, "rev-vdW-DF2": 2.0, "r²SCAN+rVV10 with spin–orbit coupling": 2.16}}, {"transition": "(0/-1)", "from_the_vacuum_eV": {"HSE06": -5.26, "screened hybrid": -5.27, "r²SCAN+rVV10": -5.29, "rev-vdW-DF2": -5.39, "r²SCAN+rVV10 with spin–orbit coupling": -5.28}, "above_the_valence_band_eV": {"HSE06": 1.03, "screened hybrid": 1.31, "r²SCAN+rVV10": 0.82, "rev-vdW-DF2": 0.67, "r²SCAN+rVV10 with spin–orbit coupling": 0.75}, "below_the_conduction_band_eV": {"HSE06": 1.47, "screened hybrid": 1.7, "r²SCAN+rVV10": 1.21, "rev-vdW-DF2": 1.14, "r²SCAN+rVV10 with spin–orbit coupling": 1.17}}, {"transition": "(-1/-2)", "from_the_vacuum_eV": {"HSE06": -4.3, "screened hybrid": -4.31, "r²SCAN+rVV10": -4.32, "rev-vdW-DF2": -4.37, "r²SCAN+rVV10 with spin–orbit coupling": -4.31}, "above_the_valence_band_eV": {"HSE06": 1.98, "screened hybrid": 2.26, "r²SCAN+rVV10": 1.79, "rev-vdW-DF2": 1.69, "r²SCAN+rVV10 with spin–orbit coupling": 1.72}, "below_the_conduction_band_eV": {"HSE06": 0.52, "screened hybrid": 0.75, "r²SCAN+rVV10": 0.24, "rev-vdW-DF2": 0.12, "r²SCAN+rVV10 with spin–orbit coupling": 0.21}}], "agreement_of_the_methods": "HSE06, r²SCAN+rVV10 and rev-vdW-DF2 agree on the sign of the formation energy from the elements, and span 0.51 eV, or 22% of the largest. HSE06, screened hybrid, r²SCAN+rVV10 and rev-vdW-DF2 agree on its charge at mid-gap. From the vacuum, the 4 functionals' (+1/0) levels span 0.12 eV, or 5% of HSE06's gap. From the vacuum, the 4 functionals' (0/-1) levels span 0.13 eV, or 5% of HSE06's gap. From the vacuum, the 4 functionals' (-1/-2) levels span 0.07 eV, or 3% of HSE06's gap.", "states": [{"charge": 1, "method": "HSE06", "net_spin_μB": 0, "structure": "One Y lies on a site of Mo, with 6 S at 2.57 (×2) and 2.59 (×4) Å and 6 Mo at 3.18 (×2), 3.21 (×2) and 3.26 (×2) Å.", "largest_moments_μB": ["Mo -0.33", "Mo 0.33", "Mo -0.29", "Mo 0.29"], "Bader_charges_e": ["Y +1.77"], "one_electron_levels_in_the_gap_eV": {"HSE06": ["0.55: up, empty, 60% on Mo, 34% on S, 6% on Y", "0.92: up, empty, 56% on Mo, 36% on S, 8% on Y", "2.14: up, empty, 62% on Mo, 38% on S", "0.55: down, empty, 60% on Mo, 34% on S, 6% on Y", "0.92: down, empty, 56% on Mo, 36% on S, 8% on Y", "2.14: down, empty, 62% on Mo, 38% on S"], "r²SCAN+rVV10 with spin–orbit coupling": ["0.20 (×2): empty", "0.45 (×2): empty", "1.66 (×2): empty"]}, "charge_correction_eV": 0.75, "nearest_atoms": ["Y 0.00 0.00 0.00", "S 0.00 1.99 1.63", "S 0.00 1.99 -1.63", "S 1.75 -1.05 -1.60", "S -1.75 -1.05 -1.60", "S 1.75 -1.05 1.61", "S -1.75 -1.05 1.61", "Mo 1.56 2.77 0.00", "Mo -1.57 2.77 0.00", "Mo 3.21 -0.07 0.00", "Mo -3.21 -0.07 0.00", "Mo 1.69 -2.79 0.00", "Mo -1.69 -2.79 0.00"], "next_states_found": [{"higher_by_eV": {"HSE06": 0.0}, "net_spin_μB": 2, "structure": "One Y lies on a site of Mo, with 6 S at 2.57 (×2) and 2.59 (×4) Å and 6 Mo at 3.18 (×2), 3.21 (×2) and 3.27 (×2) Å."}]}, {"charge": 0, "method": "HSE06", "net_spin_μB": 1, "structure": "One Y lies on a site of Mo, with 6 S at 2.58 Å and 6 Mo at 3.20 Å.", "largest_moments_μB": ["Mo 0.35", "Mo 0.35", "Mo 0.33", "Mo 0.33", "Mo -0.32", "Mo -0.32", "Y 0.08"], "Bader_charges_e": ["Y +1.76"], "one_electron_levels_in_the_gap_eV": {"HSE06": ["0.08: up, filled, 61% on Mo, 34% on S", "1.00: up, empty, 57% on Mo, 35% on S, 8% on Y", "2.14: up, empty, 61% on Mo, 38% on S", "0.07: down, filled, 66% on Mo, 31% on S", "0.91: down, empty, 63% on Mo, 30% on S, 7% on Y", "1.14: down, empty, 54% on Mo, 37% on S, 8% on Y", "2.31: down, empty, 55% on Mo, 44% on S"], "r²SCAN+rVV10 with spin–orbit coupling": ["0.04: filled", "0.08: filled", "0.44: empty", "0.52: empty", "0.63: empty", "1.68: empty", "1.80: empty"]}, "nearest_atoms": ["Y 0.00 0.00 0.00", "S -1.75 -0.99 -1.62", "S -0.01 2.01 -1.62", "S -0.01 2.01 1.62", "S -1.75 -0.99 1.62", "S 1.73 -1.00 1.63", "S 1.73 -1.00 -1.63", "Mo -3.21 -0.04 0.00", "Mo -1.57 2.80 0.00", "Mo 1.64 -2.75 0.00", "Mo 3.20 -0.04 0.00", "Mo -1.66 -2.74 0.00", "Mo 1.54 2.80 0.00"], "next_states_found": [{"higher_by_eV": {"HSE06": 0.01}, "net_spin_μB": 3, "structure": "One Y lies on a site of Mo, with 6 S at 2.58 Å and 6 Mo at 3.20 Å."}]}, {"charge": -1, "method": "HSE06", "net_spin_μB": 0, "structure": "One Y lies on a site of Mo, with 6 S at 2.57 (×4) and 2.59 (×2) Å and 6 Mo at 3.17 (×2), 3.19 (×2) and 3.21 (×2) Å.", "largest_moments_μB": ["Mo -0.36", "Mo 0.36", "Mo 0.25", "Mo -0.24", "Mo -0.10", "Mo 0.09"], "Bader_charges_e": ["Y +1.74"], "one_electron_levels_in_the_gap_eV": {"HSE06": ["0.20: up, filled, 62% on Mo, 34% on S", "0.39: up, filled, 62% on Mo, 31% on S, 6% on Y", "1.15: up, empty, 55% on Mo, 37% on S, 8% on Y", "2.35: up, empty, 54% on Mo, 46% on S", "0.19: down, filled, 62% on Mo, 34% on S", "0.39: down, filled, 62% on Mo, 32% on S, 6% on Y", "1.16: down, empty, 55% on Mo, 37% on S, 8% on Y", "2.36: down, empty, 54% on Mo, 46% on S"], "r²SCAN+rVV10 with spin–orbit coupling": ["0.17 (×2): filled", "0.30: filled", "0.35: filled", "0.67 (×2): empty"]}, "charge_correction_eV": 0.81, "nearest_atoms": ["Y 0.00 0.00 0.00", "S 1.73 -0.99 -1.63", "S -1.73 -0.98 1.62", "S 1.73 -0.99 1.63", "S -1.73 -0.99 -1.63", "S 0.00 2.01 1.62", "S 0.00 2.02 -1.62", "Mo 1.59 -2.74 0.00", "Mo -1.60 -2.74 0.00", "Mo 3.19 -0.05 0.00", "Mo -3.19 -0.05 0.00", "Mo -1.56 2.81 0.00", "Mo 1.55 2.81 0.00"], "next_states_found": [{"higher_by_eV": {"HSE06": 0.02}, "net_spin_μB": 2, "structure": "One Y lies on a site of Mo, with 6 S at 2.57 (×4) and 2.59 (×2) Å and 6 Mo at 3.17 (×2), 3.19 (×2) and 3.21 (×2) Å."}]}, {"charge": -2, "method": "HSE06", "net_spin_μB": 1, "structure": "One Y lies on a site of Mo, with 6 S at 2.56 (×2) and 2.58 (×4) Å and 6 Mo at 3.14 (×2), 3.18 (×2) and 3.22 (×2) Å.", "largest_moments_μB": ["Mo 0.29", "Mo 0.29", "Y 0.08", "Mo 0.07", "Mo 0.07"], "Bader_charges_e": ["Y +1.72"], "one_electron_levels_in_the_gap_eV": {"HSE06": ["0.35: up, filled, 57% on Mo, 38% on S, 5% on Y", "0.44: up, filled, 64% on Mo, 30% on S, 5% on Y", "0.65: up, filled, 52% on Mo, 40% on S, 8% on Y", "0.54: down, filled, 62% on Mo, 32% on S, 6% on Y", "0.63: down, filled, 58% on Mo, 35% on S, 7% on Y", "1.31: down, empty, 54% on Mo, 39% on S, 7% on Y"], "r²SCAN+rVV10 with spin–orbit coupling": ["0.32: filled", "0.40: filled", "0.50: filled", "0.57 (×2): filled", "0.84: empty"]}, "charge_correction_eV": 3.22, "nearest_atoms": ["Y 0.00 0.00 0.00", "S 1.69 -0.97 1.66", "S 1.69 -0.97 -1.66", "S -0.03 2.01 -1.63", "S -1.75 -0.97 -1.63", "S -0.03 2.01 1.63", "S -1.75 -0.97 1.63", "Mo 1.57 -2.72 0.00", "Mo 3.14 0.00 0.00", "Mo 1.54 2.78 0.00", "Mo -1.63 -2.72 0.00", "Mo -1.57 2.81 0.00", "Mo -3.22 -0.04 0.00"]}], "run_times": ["r²SCAN+rVV10 single point in our DFT code (48 atoms): 12 s on 4 vCPUs (AMD EPYC).", "r²SCAN+rVV10 rough relaxations of the search, up to eight in turn, in our DFT code, 16 runs (48 atoms): 49 to 1,215 s each on 4 vCPUs (AMD EPYC 9755).", "relaxations with a learned potential, and not DFT (48 atoms): 5 s on one shared H100.", "r²SCAN+rVV10 single point in our DFT code, 6 runs (108 atoms): 25 to 110 s each on 16 vCPUs (AMD EPYC, AMD EPYC 9755, Intel Xeon 6975P-C).", "r²SCAN+rVV10 relaxation in our DFT code, 8 runs (108 atoms): 82 to 207 s each on 16 vCPUs (AMD EPYC 9755, Intel Xeon 6975P-C).", "HSE06 single point in our DFT code (108 atoms): 11 s on one H200.", "HSE06 relaxation in our DFT code, 10 runs (108 atoms): 15 to 30 s each on one H100.", "HSE06 search for a lower electronic state in our DFT code, 4 runs (108 atoms): 34 to 37 s each on one H100.", "r²SCAN+rVV10 search for a lower electronic state in our DFT code, 5 runs (108 atoms): 212 to 1,235 s each on 16 vCPUs (AMD EPYC 9755, Intel Xeon 6975P-C).", "screened hybrid single point in our DFT code (108 atoms): 22 s on one H200.", "screened hybrid single point with a search for a lower electronic state in our DFT code, 4 runs (108 atoms): 73 to 82 s each on one H100.", "rev-vdW-DF2 single point in our DFT code (108 atoms): 20 s on 16 vCPUs (AMD EPYC).", "rev-vdW-DF2 relaxation with a search for a lower electronic state in our DFT code, 4 runs (108 atoms): 140 to 348 s each on 16 vCPUs (AMD EPYC 9755, Intel Xeon 6975P-C).", "r²SCAN+rVV10 spin–orbit single point in our DFT code (108 atoms): 13 s on one H200.", "r²SCAN+rVV10 spin–orbit single point with a search for a lower electronic state in our DFT code, 4 runs (108 atoms): 32 to 51 s each on one H100."]}